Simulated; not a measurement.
{"title": "Diffusion of Sn through HfN, by Hf vacancies", "series": ["Guests in HfN, on the Hf site", "Sn in conducting nitrides, on a metal's site"], "method": "Plane-wave PAW DFT in our DFT code, in a neutral periodic cell of the ideal crystal, of fixed size, at 0 K, with no zero-point energy or spin–orbit coupling. The learned potential PET-OMat-S 1.0 proposed starting structures, and gives none of the values. r²SCAN relaxed them with quicker settings: a 2×2×2 k-mesh, a smearing of 0.2 eV, coarser grids, larger cores for a host's late metals, and plane waves that fade out around 390 eV. r²SCAN's energies are single points at those structures, on a 6×6×6 mesh (interpolated from a coarser one) with that cutoff at 510 eV and a search for lower electronic and magnetic states, and are extrapolated from a smearing of 0.1 eV to none. PBEsol, RPBE and optB86b-vdW gave single points on the coarse mesh, with spin only where r²SCAN has moments and with those structures stretched to each one's own lattice, and take r²SCAN's correction for the mesh.", "search": "The potential found 4 forms and tried 27 paths between them. r²SCAN then made 5 relaxations, screened the saddles that could matter by single points, and made 4 climbing-image elastic bands, from bent starts. No saddle's vibrations were calculated. The search allows one vacancy, within 5.8 Å of the guest, and at most one host atom on a wrong site, so it leaves out clusters of vacancies. This is diffusion through the perfect lattice, while in a real film grain boundaries are often much faster.", "definitions": "The migration barrier is the highest saddle of the lowest path found on which the guest can travel without end, over the defect's lowest form. The pair has to travel as a whole, so the vacancy must also get round the guest, or leave it and come back. A binding energy is positive where the two attract. The activation energies are the highest saddle over the lone guest on its site, with and without the cost of making the vacancy, and hold at low temperature while few guests are paired. But where a vacancy costs less than the binding energy, most guests on these sites are paired in equilibrium, so the one with equilibrium vacancies counts from the pair, and equals the migration barrier. Clusters aren't allowed for. A guest that prefers another sort of site has to pay that difference too. A removed host atom goes to a reservoir at either of two limits. Each is where the host meets that pure element (hexagonal close-packed Hf; N₂ gas) or, if that comes first, where the other element's vacancies cost nothing. Each method has its own limits, which are named as in r²SCAN. These are outer bounds, which ignore antisites, the host's other compounds and any that the guest would form. A relaxation volume is by how much the defect would swell a free crystal, and directions are on the conventional cell's three axes.", "known_errors": "Against measurements, the main method's activation energies with equilibrium vacancies, taken at a pure element's chemical potential or midway between the two and not at these records' narrower limits, were 51% off on average (2.25 eV, and at worst 101% too high, for Mo in MoSi₂) for 10 cases in TiC, ZrC, NbC, NiAl, MoSi₂, TiSi₂, CoSi₂ and TiN, and 9 were too high. That misses our mark for the values. The other functionals erred alike. The cell's size and the search's limits explain a part. The rest, which wasn't tested, is probably that real samples are off stoichiometry, and diffuse by clusters of defects or along boundaries. So diffusion in a real film may be many decades faster. The barrier wasn't checked apart from the other terms. In tests, a final mesh 1.6 times as dense moved 9 barriers by 0.01 eV on average (0.4% of their size, and 0.03 eV at most), and 21 vacancies' formation energies by 0.03 eV on average (1.4% of their size, and 0.13 eV at most). Cells of twice the size moved 14 barriers by 0.09 eV on average (3.0% of their size, and 0.39 eV at most), and 12 vacancies' formation energies by 0.07 eV on average (2.3% of their size, and 0.29 eV at most). VASP in our DFT code's place moved 7 barriers by 0.01 eV on average (0.3% of their size, and 0.02 eV at most), and 4 vacancies' formation energies by 0.01 eV on average (0.3% of their size, and 0.02 eV at most). The search can miss a lower path or form. Of 53 routes that a test searched again, twice as hard and with other potentials, 4 ended with a saddle or a resting form over 0.1 eV lower, and 2 with one that much higher, by up to 23% of the barrier. Binding energies are less sure in proportion. The denser mesh moved 7 of them by 0.03 eV on average (9% of their size, and 0.06 eV at most), and the larger cells moved 10 by 0.04 eV (10%, and 0.14 eV at most).", "host": {"name": "HfN", "structure": "rock salt", "space_group": "Fm-3m (225)", "r²SCAN lattice constants, Å": [4.526, 4.526, 4.526], "r²SCAN bulk modulus, GPa": 282, "supercell": "128 sites, at least 12.8 Å from their images", "formation energy, eV per atom": {"r²SCAN": -1.88, "PBEsol": -1.88, "RPBE": -1.46, "optB86b-vdW": -1.88}, "r²SCAN mean Bader charges, e": {"Hf": 2.02, "N": -2.02}, "r²SCAN chemical potentials, in eV from the pure elements'": {"Hf-rich (where N vacancies cost nothing)": {"Hf": -0.43, "N": -3.33}, "N-rich (where Hf vacancies cost nothing)": {"Hf": -1.31, "N": -2.44}}}, "values": {"migration barrier, eV": {"r²SCAN": 3.82, "PBEsol": 4.22, "RPBE": 3.46, "optB86b-vdW": 3.96}, "vacancy's formation energy, eV": {"against pure Hf": {"r²SCAN": 1.31, "PBEsol": 2.24, "RPBE": 1.14, "optB86b-vdW": 1.97}, "Hf-rich (where N vacancies cost nothing)": {"r²SCAN": 0.89, "PBEsol": 1.9, "RPBE": 0.77, "optB86b-vdW": 1.66}, "N-rich (where Hf vacancies cost nothing)": {"r²SCAN": 0.0, "PBEsol": 0.0, "RPBE": 0.0, "optB86b-vdW": 0.0}}, "activation energy with equilibrium vacancies, eV": {"Hf-rich (where N vacancies cost nothing)": {"r²SCAN": 4.5, "PBEsol": 5.91, "RPBE": 4.09, "optB86b-vdW": 5.45}, "N-rich (where Hf vacancies cost nothing)": {"r²SCAN": 3.82, "PBEsol": 4.22, "RPBE": 3.46, "optB86b-vdW": 3.96}}, "binding energy of the lowest pair, eV": {"r²SCAN": 0.21, "PBEsol": 0.21, "RPBE": 0.13, "optB86b-vdW": 0.17}, "activation energy at a fixed concentration of vacancies, eV": {"r²SCAN": 3.61, "PBEsol": 4.01, "RPBE": 3.33, "optB86b-vdW": 3.79}, "r²SCAN binding energy of a pair 5.54 Å apart, partly with the quicker settings, eV": 0.02, "the path's highest hop that moves the guest": {"in which": "the guest moves 2.81 Å", "its top over the lowest pair, eV": {"r²SCAN": 1.23, "PBEsol": 1.65, "RPBE": 1.13, "optB86b-vdW": 1.41}}, "directions": "That barrier is for travel in all three dimensions.", "agreement": "r²SCAN, PBEsol, RPBE and optB86b-vdW put the migration barrier from 3.46 to 4.22 eV, a spread of 20% of r²SCAN's value."}, "rates": {"about": "Each is log₁₀ of a rate in s⁻¹, as ν exp(−E/kT) with that functional's energy. ν is 3.2 THz, the frequency in a sine-shaped well of the limiting hop's r²SCAN height, length and mass. That leaves out the entropy and the number of equivalent hops, which can add two or more decades, and an error of 0.1 eV is 0.75 decades at 400 °C.", "one pair's passages over the highest saddle": {"100 °C": {"r²SCAN": -39.1, "PBEsol": -44.5, "RPBE": -34.2, "optB86b-vdW": -40.9}, "400 °C": {"r²SCAN": -16.1, "PBEsol": -19.1, "RPBE": -13.4, "optB86b-vdW": -17.1}, "800 °C": {"r²SCAN": -5.4, "PBEsol": -7.3, "RPBE": -3.7, "optB86b-vdW": -6.1}}}, "the lowest form, in r²SCAN": {"form": "The guest is on a site of Hf, 0.01 Å from its centre. Empty site: Hf (4.5 Å from the guest).", "guest's nearest atoms' distances, Å": {"N": [2.16, 2.22, 2.24, 2.24, 2.25, 2.25]}, "guest's Bader charge, e": 1.97, "guest's Bader volume, Å³": 11.0, "guest's moment, μB": 0.0, "relaxation volume, Å³": 0.0, "atoms around the guest (x y z from it, Å)": "N 2.16 0.00 0.00; N -2.22 0.00 0.00; N -0.01 -2.24 0.00; N -0.01 0.00 -2.24; N -0.01 0.00 2.25; N -0.01 2.25 0.00; Hf -0.01 -2.28 2.28; Hf -0.01 2.28 -2.28; Hf -0.01 -2.29 -2.29; Hf 0.00 2.29 2.29; Hf 2.33 -2.25 0.00; Hf 2.33 0.00 -2.25; Hf 2.33 2.25 0.00; Hf 2.33 0.00 2.25; Hf -2.29 0.00 2.30; Hf -2.29 2.30 0.00; Hf -2.30 0.00 -2.30; Hf -2.30 -2.30 0.00"}, "the highest saddle, in r²SCAN": {"on a hop in which": "an atom of Hf moves 3.14 Å", "that atom's nearest atoms' distances, Å": {"N": [1.97, 2.09, 2.26, 2.27]}, "guest's nearest atoms' distances, Å": {"N": [2.18, 2.25, 2.25, 2.67, 2.68], "Hf": [2.63]}, "guest's Bader charge, e": 0.76, "guest's Bader volume, Å³": 15.2, "guest's moment, μB": 0.0, "relaxation volume, Å³": 13.1, "atoms around the guest (x y z from it, Å)": "N 0.37 -2.11 0.37; N 0.31 0.40 -2.19; N -2.19 0.40 0.31; Hf 1.25 1.94 1.27; N 2.62 0.35 0.40; N 0.40 0.35 2.63; Hf 0.25 -1.97 -2.04; Hf -2.04 -1.97 0.25; N 0.04 2.88 0.04; Hf -2.04 0.30 -2.04; Hf 2.54 0.38 -1.93; Hf -1.93 0.38 2.54; Hf 2.58 -1.96 0.28; Hf 0.27 -1.96 2.58; Hf 0.30 2.62 -2.05; Hf -2.05 2.62 0.30; N -2.03 -1.98 -2.02"}, "path": {"about": "Energies here are r²SCAN's with the quicker settings, over form A, which is the lowest with the final ones. These hops can be repeated without end, and each round advances the guest by 1.6 Å along [1 1 0] on average.", "forms": {"A": {"energy, eV": 0.0, "form": "The guest is on a site of Hf, 0.01 Å from its centre. Empty site: Hf (4.5 Å from the guest)."}, "B": {"energy, eV": 0.04, "form": "The guest is on a site of Hf, 0.19 Å from its centre. Empty site: Hf (3.0 Å from the guest)."}}, "hops": [{"from": "B", "to": "B", "in which": "an atom of Hf moves 3.14 Å", "top, eV": 3.89}, {"from": "B", "to": "B", "in which": "the guest moves 2.81 Å", "top, eV": 1.3}]}, "run_times": ["r²SCAN relaxation of the perfect supercell, in our DFT code (128 atoms): 129 s on 16 vCPUs (AMD EPYC).", "r²SCAN single points at the full cutoff, on the fine mesh with a search for lower electronic states, and on the coarse mesh, in our DFT code (128 atoms): 49 s on one H100.", "single points in PBEsol, RPBE, optB86b-vdW, in our DFT code, 4 runs (127 to 128 atoms): 206 to 4,694 s each on 8 vCPUs (AMD EPYC, Intel Xeon).", "relaxations of a reference crystal or molecule in each functional, in our DFT code, 8 runs (2 to 4 atoms): 8 to 29 s each on 8 vCPUs (AMD EPYC).", "a search for forms and paths with the learned potential PET-OMat-S 1.0, which only proposes structures (127 atoms): 315 s on 8 vCPUs (AMD EPYC).", "a stretch of the search for the lowest path, which is many r²SCAN relaxations and elastic bands, in our DFT code, 2 runs (127 atoms): 1,265 to 2,746 s each on 16 vCPUs (Intel Xeon).", "r²SCAN single points at the full cutoff, on the fine mesh with a search for lower electronic states, and on the coarse mesh, in our DFT code, 6 runs (127 to 128 atoms): 830 to 2,702 s each on 32 vCPUs (AMD EPYC 9755, Intel Xeon).", "a search for single sites' forms with the learned potential PET-OMat-S 1.0, which only proposes structures, 2 runs (127 to 128 atoms): 72 to 274 s each on 4 vCPUs (AMD EPYC, Intel Xeon).", "r²SCAN relaxations of one site, in our DFT code, 2 runs (127 to 128 atoms): 121 to 528 s each on 8 vCPUs (AMD EPYC, Intel Xeon)."]}